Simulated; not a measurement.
{"formula": "Ta2TeSe3", "space_group": "P-6m2", "property": "a calculation that gave no result", "of": {"calculation": "magnetocrystalline anisotropy", "settings": {"functional": "r2SCAN", "self-consistent": false}}, "method": {"name": "magnetocrystalline anisotropy, for the crystal as relaxed in r²SCAN+rVV10", "program": "dft"}, "notes": ["The remaining notes are on the crystal's structure and ground state.", "The magnetic orders were compared without spin–orbit coupling, which is strong on Ta, and can change which is lowest.", "r²SCAN+rVV10 can give a metal moments that are too large, or that the real one lacks, and can choose the wrong order."], "caution": "The crystal's structure or ground state is in some doubt; see the notes after the results.", "structure": {"cell": {"a": 3.504, "c": 26.633}, "sites": [["Ta", "1a", 0, 0, 0], ["Ta", "1b", 0, 0, 0.5], ["Ta", "2h", "1/3", "2/3", 0.2429], ["Te", "2h", "1/3", "2/3", 0.4291], ["Se", "2g", 0, 0, 0.181], ["Se", "2g", 0, 0, 0.3049], ["Se", "2h", "1/3", "2/3", 0.062]], "relaxed_in": "r²SCAN+rVV10", "starting_structure": "a calculated one from the Alexandria database"}, "ground_state": {"method": "r²SCAN+rVV10", "program": "dft", "energy_above_hull_meV_per_atom": 25, "magnetic_order": "ferromagnetic", "kind_of_order_is_decided_in_this_method": false}, "notes_on_the_results": {"notes": ["The anisotropy is not settled, since the spins' response to spin–orbit coupling could not be solved.", "The remaining notes are on the crystal's structure and ground state.", "The magnetic order is undecided, since the lowest states are too close to rank with confidence.", "Spin–orbit coupling takes the ground state's density of states at the Fermi level from 0.46 to 0.60 per eV per atom."]}, "run_times": {"this_calculation": ["r²SCAN single point with force-theorem magnetic anisotropy, stopped by an error (12 atoms, 242 k-points, spin-polarised): 2.6 min on 16 vCPUs (AMD EPYC)."]}}